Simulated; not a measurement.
{"formula": "Bi2FeO(SeO3)2Cl3", "space_group": "P2_1/m", "property": "magnetic ordering temperature, exchange couplings and magnons", "method": {"name": "r²SCAN+U+rVV10 (U = 2.5 eV on Fe) fit to collinear orders' energies, with a classical Monte Carlo", "program": "The DFT code and UppASD 6.0.2", "known_error": "On oxides and fluorides with a U it was mostly too low, and came within a quarter of the measured ordering temperature for 7 of 9 in our first test but only 1 of 11 in a second, where it gave 0.1 to 2 times the measured one, and it was far too high for a ferromagnetic iodide."}, "notes": ["These values belong to the calculated collinear order, which may well not be the real one, and another order would have others.", "The couplings are from the energies of collinear orders, with the relaxed crystal held. 13 runs were made, in cells of up to 60 atoms. The k-meshes have 12 to 24 points.", "The model leaves out anisotropy, which can hold a collinear order against a small gain.", "The Curie–Weiss temperature is much rougher than an ordering temperature, and can have the wrong sign where couplings compete.", "A coupling's neighbours are the number of such pairs that an atom of its first site has, on average.", "With the same couplings, quantum spins S would have mean-field and Curie–Weiss temperatures (S + 1)/S times as large as these classical ones.", "With a U the couplings and magnons may still be too strong. Classical spins order too low, which can hide that in the temperature.", "The values leave out spin–orbit coupling.", "The remaining notes are on the crystal's structure and ground state.", "In our tests on oxides, the gap in r²SCAN with a U missed measured ones by 0.5 eV on average, and was about as often too wide as too narrow.", "r²SCAN+U+rVV10 can choose the wrong magnetic order, or give one to a crystal that really has none."], "caution": "Some of these results are doubtful; see the notes after them.", "structure": {"cell": {"a": 8.518, "b": 7.123, "c": 8.599, "beta": 107.11}, "sites": [["Bi", "2e", 0.2176, 0.25, 0.7717], ["Bi", "2e", 0.3083, 0.25, 0.2605], ["Fe", "2a", 0, 0, 0], ["Se", "2e", 0.7584, 0.25, 0.6781], ["Se", "2e", 0.8935, 0.25, 0.2889], ["Cl", "2e", 0.48, 0.25, 0.0275], ["Cl", "4f", 0.3824, 0.0142, 0.6182], ["O", "2e", 0.099, 0.25, 0.3759], ["O", "2e", 0.1059, 0.25, 0.0187], ["O", "2e", 0.934, 0.25, 0.6288], ["O", "4f", 0.1294, 0.5616, 0.8436], ["O", "4f", 0.2068, 0.562, 0.185]], "relaxed_in": "r²SCAN+U+rVV10 (U = 2.5 eV on Fe)", "starting_structure": "a measured one from the Crystallography Open Database"}, "values": {"neel_temperature_K": null, "mean_field_temperature_K": 205, "curie_weiss_temperature_K": -213, "model_keeps_the_order": false, "magnon_bandwidth_meV": null, "mean_spins_with_what_they_induce_μB": {"Fe": 5.0}, "chief_couplings": [{"pair": "Fe–Fe", "distance_Å": 3.56, "neighbours": 2, "spins": "opposed", "J_meV": -26.9}, {"pair": "Fe–Fe", "distance_Å": 7.12, "neighbours": 2, "spins": "parallel", "J_meV": -0.5}, {"pair": "Fe–Fe", "distance_Å": 8.52, "neighbours": 2, "spins": "parallel", "J_meV": -0.09}]}, "ground_state": {"method": "r²SCAN+U+rVV10", "program": "dft", "energy_above_hull_meV_per_atom": 0, "magnetic_order": "antiferromagnetic"}, "notes_on_the_results": {"notes": ["They are fitted to E = −Σ J e·e over pairs of unit vectors, so a positive J favours parallel spins. There are 4 couplings, out to 8.6 Å, which take in those of longer bonds. Of the couplings, 1 is too small to tell from none, and taken as none. The fit misses the energies by 0.06 meV per spin, where those energies span 54 meV per spin.", "All of one atom's couplings add up to: Fe +52.5 meV. In such a sum each counts as positive where it favours this order. In the model, parallel spins lie 54 meV per spin above this order, with the structure held.", "Cooled in UppASD, the model ends in a spiral or canted state, 0.18 meV per spin below this order. That gain is 0.7% of the cooled state's energy. In that state the Fe–Fe pairs at 8.52 Å that are parallel in this order have a mean cosine of −1.00.", "In a classical Monte Carlo (UppASD) the cooled state orders at 10.0 K, against 205 K in mean field. Since that state isn't the collinear order that was calculated, only the mean-field figure, which is nearly the same for both, is given as a value. Its couplings of over a twentieth of the strongest join the spins only into chains. The Monte Carlo's figure then rests on what little holds the order together, and on the shape of the sample that was simulated, so it isn't given as a value. Whether and where the real crystal orders would also depend on quantum fluctuations and on the anisotropy, which is left out."]}, "run_times": {"this_property": ["r²SCAN+U+rVV10 single point, 13 runs (spin-polarised): from 17 s to 27 s (both of those: 60 atoms, 12 k-points) on 16 vCPUs (AMD EPYC), summing to 4.7 min.", "UppASD, classical Heisenberg Monte Carlo temperature scan with the model's ground state (2 spins and 6 couplings per cell, supercells of some thousands of spins): 23 s on 16 vCPUs (AMD EPYC).", "Together these used 81 vCPU-minutes."]}}